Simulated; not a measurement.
{"formula": "Cu2InAlTe4", "space_group": "I-4", "property": "point defect", "of": {"defect": "Fe on Cu's site", "site": ["Cu", "2c", 0, 0.5, 0.25]}, "method": {"name": "DD-RSH-CAM supercell at one k-point, with the atoms held where r²SCAN+rVV10 left them after a search in PBEsol, and corrected for its size", "program": "VASP 6.6.1, with our DFT code for the band gap and the permittivities, and pydefect 0.10.1 for the correction", "known_error": "Only four levels of V to Ni in semiconductors were checked, which were 0.5 eV from measured ones on average and up to 1.2."}, "notes": ["Charges from +3 to −3 were calculated, in a supercell of 48 atoms whose images lie 11.4 Å apart. There, at one mean-value k-point, away from Γ, VASP relaxed 37 defect structures with PBEsol, and then, with r²SCAN+rVV10, the best at each charge that the defect held. A relaxation stops, often at its first step in the second functional, once it is predicted to gain under 4 meV more in the first or 8 meV in the second, and that gain is counted. One that runs out of steps may have up to 50 meV left. The size correction (after Kumagai and Oba) uses a static permittivity of 11.6 to 11.9 by axis. Of two sites it is on the one that is lowest at a charge of +1, by 0.05 eV in PBEsol. Its other charges were started only there, and on another site its levels may differ.", "VASP then ran DD-RSH-CAM on four of the defect's structures and on the perfect cell, with the atoms held. Those are the states that were stable in r²SCAN or might become so, and the hybrid hasn't tested any other charge. The valence-band top is the perfect cell's highest level, moved by r²SCAN's step from its k-point to the true top, and the gap of 1.9 eV is DD-RSH-CAM's by our DFT code. These values leave out spin–orbit coupling, which narrows the ground state's gap by 0.18 eV. DD-RSH-CAM's share of exact exchange falls from 100% at short range to 10% at long range, which is the inverse of the crystal's electronic permittivity, and is half way between at 0.4 Å. In our tests DD-RSH-CAM gives Cu₂O its measured gap, but makes those of CuCl, CuBr and CuI 0.5 to 0.8 eV too wide.", "Where Fe has a partly filled d or f shell, its levels are less sure, since its structures and spins are r²SCAN's, and a hybrid too can misplace such a shell.", "Only the nearest neighbours are listed, so longer bonds may be left out.", "The remaining notes are on the crystal's structure and ground state.", "r²SCAN+rVV10 puts Cu's and Ag's filled d levels too high, so such a compound's gap is typically 0.6 to 1.1 eV too narrow, and can close.", "With spin–orbit coupling a gap in r²SCAN+rVV10 is usually too narrow, so it needn't be nearer the real one than the gap without."], "caution": "Some of these results are doubtful; see the notes after them.", "values": {"host_band_gap_eV": 1.91, "stable_charges": [1, 0], "further_charges_may_be_stable": true, "transition_levels": [{"charges": "+1/0", "above_valence_band_eV": null, "below_conduction_band_eV": null}]}, "structure": {"cell": {"a": 6.106, "c": 12.182}, "sites": [["Cu", "2a", 0, 0, 0], ["Cu", "2c", 0, 0.5, 0.25], ["In", "2b", 0, 0, 0.5], ["Al", "2d", 0, 0.5, 0.75], ["Te", "8g", 0.2286, 0.2372, 0.1303]], "relaxed_in": "r²SCAN+rVV10", "starting_structure": "a calculated one, made by putting other elements into a structure from the Materials Project or the Crystallography Open Database and relaxing it with the learned potential PET-OMat"}, "ground_state": {"method": "r²SCAN+rVV10", "program": "our DFT code", "energy_above_hull_meV_per_atom": 2, "magnetic_order": "none"}, "notes_on_the_results": {"notes": ["As the Fermi level rises through the gap, the defect's charge goes from +1 to 0. (+1/0) isn't settled: at a charge of 0, a further electron may well be held like the one before it, but this method can't show by how much. It isn't known whether the defect can turn negative.", "Counting from the valence-band top, the study from r²SCAN+rVV10's energies, in HSE06's gap of 1.5 eV, has (+1/0) at 0.62 eV. That puts (+1/0) 0.93 eV below HSE06's conduction-band bottom.", "At a charge of +1, with four unpaired electrons and 98% of the atoms' spin on one Fe, it has 4 Te at 2.64 Å, where Cu had 4 Te at 2.58 Å.", "These further numbers aren't settled. By DD-RSH-CAM's own states, at +1, 0, −1 and −2, (+1/0) lies 0.14 eV inside the conduction band."]}, "run_times": {"this_property": ["Our DFT code, r²SCAN DFPT permittivity and Born charges with their ground state (8 atoms, 5×5×5 k-mesh, 7×7×7 k-mesh for the density and further k-points of its own for the field's response): 54 s on 16 vCPUs (AMD EPYC).", "Our DFT code, RPA@r²SCAN dielectric matrix at one q-point with its ground state (8 atoms, 4 k-points, 947 empty bands, 150 eV screening cutoff): 22 s on 16 vCPUs (AMD EPYC).", "Our DFT code, DD-RSH-CAM single point (8 atoms, 75 k-points): 74 s on 16 vCPUs (AMD EPYC).", "Our DFT code, DD-RSH-CAM's screened stand-in single point with band energies (8 atoms, 75 k-points, bands at 2 k-points): 1.7 min on 16 vCPUs (AMD EPYC).", "Our DFT code, r²SCAN single point, 2 runs (8 atoms): 8 s (4×4×4 k-mesh) and 15 s (200 k-points) on 4 vCPUs (AMD EPYC).", "Our DFT code, r²SCAN single point with band energies, 3 runs (8 atoms): from 12 s (4×4×4 k-mesh, bands at 23 k-points) to 22 s (4×4×4 k-mesh, bands at 62 k-points) on 4 vCPUs (AMD EPYC), summing to 46 s.", "Our DFT code, HSE06 single point with band energies (8 atoms, 75 k-points, bands at 2 k-points): 67 s on 16 vCPUs (AMD EPYC).", "Our DFT code, r²SCAN DFPT Γ-point phonons, permittivity and Born charges with their ground state (8 atoms, 5×5×5 k-mesh, 7×7×7 k-mesh for the density and further k-points of its own for the field's response): 89 s on 16 vCPUs (AMD EPYC).", "pydefect, finite-size charge corrections, 41 runs: 2 to 4 s each on 4 vCPUs, summing to 95 s.", "Its runs, timed or not, include those on the perfect crystal, and the semilocal search for the defect's structures."]}}